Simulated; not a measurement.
{"formula": "ZnSiO3", "space_group": "R-3", "property": "barrier to an ion's migration", "of": {"ion": "Zn", "charge": 2, "mechanism": "vacancy", "path": "the easiest"}, "method": {"name": "HSE06 in a supercell, on paths from nudged elastic bands in the learned potential PET-MAD", "program": "The DFT code, with UPET 0.3.1 and ASE 3.30 for the paths", "known_error": "In our tests on 21 barriers of charged defects in insulators, nearly all of them vacancies, HSE06 missed the measured one by 0.16 eV on average and was too low in 17, where r²SCAN missed by 0.13 eV."}, "notes": ["The barrier is the least energy, above the lowest form of one isolated vacancy, at which the hops that were found join into an endless path. The energy to make the vacancy, its binding to other defects, and zero-point motion are left out.", "The supercell has 80 atoms and repeats every 9.5 Å, with the crystal's lattice held. The vacancy is made by removing Zn²⁺, against a uniform background charge, so no polaron goes with it. The lattice is r²SCAN's, and HSE06's own could give another barrier. The potential has no notion of charge, so its own energies may be those of another charge.", "The potential's own figures and the size corrections come from structures that the learned potential PET-MAD relaxed and DFT didn't. The potential was trained on r²SCAN, and has no notion of charge.", "Each energy has its own size correction, for the strain between the defect and its periodic copies, which the potential finds in a cell of 320 atoms.", "HSE06 samples the supercell's whole zone with one special k-point.", "The search follows a limited number of forms and hops, and can miss a lower path.", "Fixed settings of the search for hops, unless a run says otherwise: BFGS relaxes the defect's forms to 0.015 eV/Å or for 150 steps, whichever comes first. Each hop is first relaxed halfway along, in up to 5 of the roomiest ways past the atoms in between. Only hops that may bear on a barrier, and a few more, get a band, by one of those ways. Another way gets one only if its middle lies below that band's top, so a lower way can be missed. A band starts with 5 to 9 images between its ends, and has springs of 1 eV/Å² and the improved tangent. FIRE moves it to 0.3 eV/Å or for 25 steps, and then, with its top image climbing and looser limits for the others, to 0.04 eV/Å or for 80 steps. A band that passes a resting place is split there. A top image that hasn't settled is then moved on its own, by BFGS. A hop is given up if its ends relax to other places, if over 0.12 eV/Å is left on its top image, or if an atom jumps over 2.2 Å between images. In a larger cell BFGS relaxes each form and saddle to 0.01 eV/Å or for 110 steps, with a saddle kept from moving along its unstable mode, or along its band if none is found. It counts as lost there if its fastest atom's distance to one of its 4 nearest neighbours changes by over 0.3 Å. Any band still running 120 minutes into the search is stopped, and so is any relaxation at 180 minutes.", "Fixed settings of the denser bands in PET-MAD: up to 12 hops that still have no saddle, and may decide the easiest path or the barrier that was asked for, get such bands from two starts, and keep the lower. Those have 7 to 35 images between their ends, whatever number the run has set, and springs of 5 eV/Å². FIRE moves them whole for up to 250 steps, and only then do their top images climb, by BFGS. They are given up 220 minutes into the search, and in this potential the search's other two limits on time are 180 minutes longer than usual.", "Fixed settings of DFT's correction of a hop: it takes up to 10 quasi-Newton steps, which start from the potential's force constants and move no atom over 0.2 Å. They end once the next is predicted to change the energy by under 0.02 eV, or 0.06 after the last that is allowed, and that change is added. A saddle whose first forces reach 0.15 eV/Å (rms) is also tested by a step off it, if any step is left. HSE06 takes its own such steps after the semilocal functional's, from that one's geometry and force constants wherever it has settled the cell.", "The remaining notes are on the crystal's structure and ground state.", "The gap in r²SCAN is typically 20 to 30% too narrow, by our tests."], "values": {"barrier_eV": 0.45, "hops_calculated_in_DFT": [{"between": "the plain vacancy and the plain vacancy", "length_Å": 2.9, "saddle_above_the_lowest_form_eV": 0.45}], "energy_above_the_lowest_form_eV": {"the split vacancy": 0.0, "the plain vacancy": 0.07}, "neighbours_of_the_moving_ion": {"at_the_limiting_saddle": "2 O at 1.79 Å", "nearest_other_atom_there": "O at 2.21 Å", "nearest_O_there_had_they_not_moved": "1.58 Å", "nearest_O_when_it_is_on_its_lattice_site": "6 at 1.97 to 2.30 Å"}, "size_correction_in_the_barrier_eV": -0.06, "by_the_learned_potential_alone": {"barrier_eV": 0.37, "energies_along_the_limiting_hop_without_size_correction_eV": [0.0, 0.09, 0.3, 0.41, 0.26, 0.08, 0.0], "limiting_hop_bows_by_Å": 0.2}}, "structure": {"cell": {"a": 4.748, "c": 13.774}, "sites": [["Zn", "6c", 0, 0, 0.132], ["Si", "6c", 0, 0, 0.3397], ["O", "18f", 0.0091, 0.3816, 0.9281]], "relaxed_in": "r²SCAN", "starting_structure": "a calculated one from the Open Quantum Materials Database"}, "ground_state": {"method": "r²SCAN", "program": "dft", "energy_above_hull_meV_per_atom": 115, "magnetic_order": "none"}, "notes_on_the_results": {"notes": ["As the potential relaxes it, without DFT, the vacancy is lowest on a single site. It is 0.03 eV higher when split, with one Zn between two empty sites that lie 3.64 Å apart (that Zn has 6 O at 2.04 Å and 6 Si at 2.78 Å).", "The potential's figures are counted from its own lowest form, which it puts 0.03 eV below the one that is lowest in HSE06.", "The path that was followed crosses the crystal in the ab plane. With other hops, which only the potential followed here and puts no higher than the limiting one, a path crosses the crystal in all three directions.", "For comparison, r²SCAN by the DFT code puts the limiting saddle 0.36 eV above the same form of the vacancy, with the same correction for the cell's size, where HSE06 has 0.45.", "On the vacancy as r²SCAN had relaxed it, HSE06 found forces of 0.12 eV/Å (rms), and took 1 step, which moved atoms by up to 0.01 Å. On the saddle as r²SCAN had relaxed it, HSE06 found forces of 0.12 eV/Å (rms), for which the change from relaxing, under 0.02 eV, was only estimated.", "Of 4 candidate hops, the potential has a finished band for each. With no correction for the cell's size, it has the limiting hop's top at 0.41 eV. The lowest hop that this calculation left to the potential is one from the split vacancy to the plain vacancy, of 1.81 Å along c, with its top at 0.25 eV.", "HSE06's barrier was sought only for the easiest path. In the semilocal functional, the easiest path takes 0.40 eV, and joining hops into one network in all three directions takes 0.40 eV, by a calculation that rests partly on structures which only the potential relaxed.", "In the supercell the potential has 0.41 eV for the saddle that limits its own easiest path, and on the same structures, with no atom moved, a second potential, PET-OMat, has 0.51 eV.", "The remaining notes are on the crystal's structure and ground state.", "Another structure of this formula, a measured one (COD 2106565) in space group C2/c, lies 88 meV per atom below the crystal."]}, "run_times": {"this_property": ["HSE06 single point, 6 runs: from 6 s (10 atoms, 50 k-points) to 28 s (79 atoms, 1 k-point, charged cell) on 16 vCPUs (AMD EPYC), summing to 2.2 min.", "r²SCAN single point, 6 runs: from 4 s (10 atoms, 50 k-points) to 16 s (79 atoms, 1 k-point, charged cell) on 4 vCPUs (AMD EPYC), summing to 80 s.", "The learned potential PET-MAD, relaxations and nudged elastic bands for a vacancy's hops, then single points of the smaller cell in PET-OMat (79 atoms, at least 4 paths, minima and saddles relaxed again with 319 atoms): 7.5 min on 16 vCPUs (Intel Xeon).", "The learned potential PET-MAD, finite-difference Hessian to precondition DFT's steps, 3 runs (79 atoms): 69 to 97 s each on 4 vCPUs (AMD EPYC), summing to 4.3 min.", "Together these used 3.0 vCPU-hours."]}}